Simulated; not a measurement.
{"formula": "TiNI", "space_group": "Pmmn", "property": "point defect", "of": {"defect": "O on I's site"}, "method": {"name": "HSE06 supercell at one k-point, with the atoms held where r²SCAN+rVV10 left them after a search in PBEsol, and corrected for its size", "program": "VASP 6.6.1, with our DFT code for the band gap and the permittivities, and pydefect 0.10.1 for the correction", "known_error": "Only two deep acceptors' levels were checked, which were 0.06 and 0.13 eV deeper than measured; those tests had no host whose gap r²SCAN closes."}, "notes": ["A shallow level's depth isn't the hybrid's own, since the model takes its mass and permittivity from the study in r²SCAN."], "caution": "Some of these results are doubtful; see the notes after them.", "structure": {"origin_choice": 2, "cell": {"a": 3.521, "b": 3.928, "c": 9.026}, "sites": [["Ti", "2a", 0.25, 0.25, 0.0777], ["N", "2b", 0.25, 0.75, 0.0342], ["I", "2b", 0.25, 0.75, 0.6796]], "relaxed_in": "r²SCAN+rVV10", "starting_structure": "a measured one from the Crystallography Open Database"}, "values": {"host_band_gap_eV": 0.55, "stable_charges": [0, -1], "transition_levels": [{"charges": "0/-1", "above_valence_band_eV": 0.0, "below_conduction_band_eV": 0.55, "kind": "shallow acceptor"}]}, "ground_state": {"method": "r²SCAN+rVV10", "program": "our DFT code", "energy_above_hull_meV_per_atom": 0, "magnetic_order": "none"}, "notes_on_the_results": {"notes": ["Charges from +1 to −1 were calculated, in a supercell of 48 atoms whose images lie 10.6 Å apart. There, at one mean-value k-point, away from Γ, VASP relaxed ten defect structures with PBEsol, and then, with r²SCAN+rVV10, the best at each charge that the defect held. A relaxation stops, often at its first step in the second functional, once it is predicted to gain under 4 meV more in the first or 8 meV in the second, and that gain is counted. One that runs out of steps may have up to 50 meV left. The size correction (after Kumagai and Oba) uses a static permittivity of 7 to 73 by axis, from our DFT code's perturbation theory with r²SCAN. That functional gives this crystal a direct gap of only 0.07 eV, so the permittivity is a rough one, from a coarse k-mesh that avoids the points of high symmetry.", "VASP then ran HSE06 on two of the defect's structures and on the perfect cell, with the atoms held. Those are the states that were stable in r²SCAN or might become so, and the hybrid hasn't tested any other charge. The valence-band top is the perfect cell's highest level, moved by r²SCAN's step from its k-point to the true top, and the gap of 0.5 eV is HSE06's by our DFT code. Spin–orbit coupling is left out, and may narrow that gap by up to a few tenths of an eV.", "As the Fermi level rises through the gap, the defect's charge goes from 0 to −1. (0/−1) is shallow: no deeper state of its hole was found, and a hydrogen-like model with a calculated band mass of 0.23 free-electron masses binds it by under 0.01 eV. No positive state was found to be stable in the gap.", "Counting from the valence-band top, the study from r²SCAN+rVV10's energies, in the same gap, has (0/−1) shallow, under 0.01 eV from the valence-band top by a hydrogen-like model.", "At a charge of −1, it has 2 Ti at 1.86 Å and 1 N at 2.52 Å, where I had 2 Ti at 2.81 Å and 1 N at 3.20 Å, and lies 1.0 Å off the site.", "In HSE06 some of the charge is in a band at a charge of 0, so that state is left out.", "These further numbers aren't settled. A state at a charge of 0 isn't counted, since some of the charge is in a band. If it is counted, then by HSE06's own states, at 0 and −1, (0/−1) lies 0.21 eV inside the valence band. The energy of so spread a hole depends on the cell. At its one k-point, the perfect crystal's highest filled level lies 0.27 eV below the valence-band top, and the hole gains up to 0.13 eV by exchange with itself.", "With so narrow a gap in r²SCAN the bands are far from parabolic, so the band mass is rough, and so is a shallow level's depth. Only the nearest neighbours are listed, so longer bonds may be left out.", "The remaining notes are on the crystal's structure and ground state.", "In r²SCAN+rVV10, a gap as narrow as this crystal's is often half the real one, or less."]}, "run_times": {"this_property": ["Our DFT code, r²SCAN single point, 2 runs (6 atoms): 8 s (80 k-points) and 13 s (720 k-points) on 4 vCPUs (AMD EPYC).", "Our DFT code, r²SCAN single point with band energies (6 atoms, 336 k-points, bands at 303 k-points): 7 s on 16 vCPUs (AMD EPYC).", "Our DFT code, r²SCAN single point with band energies, 2 runs (6 atoms, 336 k-points): 9 s (bands at 4 k-points) and 14 s (bands at 15 k-points) on 4 vCPUs (AMD EPYC).", "Our DFT code, HSE06 single point with band energies, 2 runs (6 atoms, 120 k-points): 52 s (bands at 2 k-points) and 69 s (bands at 4 k-points) on 16 vCPUs (AMD EPYC).", "Our DFT code, HSE06 single point (6 atoms, 120 k-points): 35 s on 16 vCPUs (AMD EPYC).", "Our DFT code, r²SCAN single point with band energies (6 atoms, 160 k-points, bands at 4 k-points): 9 s on 4 vCPUs (AMD EPYC).", "Our DFT code, r²SCAN DFPT permittivity and Born charges with their ground state (6 atoms, 64 k-points): 3.2 min on 4 vCPUs (AMD EPYC).", "Our DFT code, r²SCAN DFPT Γ-point phonons with their ground state (6 atoms, 64 k-points): 6.9 min on 4 vCPUs (AMD EPYC).", "pydefect, finite-size charge corrections, 10 runs: 2 to 3 s each on 4 vCPUs, summing to 23 s.", "Its runs, timed or not, include those on the perfect crystal, and the semilocal search for the defect's structures."]}}